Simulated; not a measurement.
{"formula": "SiH4Te", "space_group": "Amm2", "property": "effective masses", "method": {"name": "r²SCAN+rVV10 without spin–orbit coupling or phonons, as the bare bands' conductivity masses, averaged over each edge's carriers at 300 K", "program": "The DFT code and BoltzTraP2 26.3.1", "known_error": "In our tests against HSE06 with spin–orbit coupling, r²SCAN's mean masses were 8% off for the electrons of 12 semiconductors and 13% off for the holes of nine, which were mostly too light."}, "notes": ["A carrier's mass is the harmonic mean over directions.", "The distance to the next band is the least at one k-point, among the states within 0.1 eV of the edge.", "Spin–orbit coupling on its heavy atoms can change the masses markedly.", "Coordinates of k are in the reciprocal axes of the conventional cell.", "The remaining notes are on the crystal's structure and ground state.", "The gap in r²SCAN+rVV10 is typically 20 to 30% too narrow, by our tests."], "values": {"electron_mass_mₑ": 0.58, "electron_masses_by_direction_mₑ": {"along a": 0.39, "along c": 0.63, "along b": 0.92}, "electron_density_of_states_mass_mₑ": 0.77, "effective_density_of_conduction_states_at_300_K_per_cm3": 1.7e+19, "conduction_bottom_at": "zone-boundary point k = (0.5, 0, 0)", "distance_to_the_next_conduction_band_eV": 1.32, "hole_mass_mₑ": 1.3, "hole_masses_by_direction_mₑ": {"along c": 1.0, "along b": 1.1, "along a": 2.8}, "hole_density_of_states_mass_mₑ": 1.4, "effective_density_of_valence_states_at_300_K_per_cm3": 4.3e+19, "valence_top_at": "zone-boundary point k = (0, 0, 1)", "distance_to_the_next_valence_band_eV": 1.23}, "structure": {"cell": {"a": 3.817, "b": 7.362, "c": 7.828}, "sites": [["Si", "2a", 0, 0, 0], ["H", "4d", 0, 0.1655, 0.1079], ["H", "4e", 0.5, 0.0508, 0.337], ["Te", "2b", 0.5, 0, 0.7922]], "relaxed_in": "r²SCAN+rVV10", "starting_structure": "a calculated one from the Alexandria database"}, "ground_state": {"method": "r²SCAN+rVV10", "program": "dft", "energy_above_hull_meV_per_atom": 31, "magnetic_order": "none"}, "notes_on_the_results": {"notes": ["The remaining notes are on the crystal's structure and ground state.", "The crystal's relaxation began in space group Cm with 6 atoms in the primitive cell, and ended within 0.03 Å of the higher symmetry of space group Amm2."]}, "run_times": {"this_property": ["r²SCAN+rVV10 single point with band energies (6 atoms, 72 k-points, bands at 150 k-points): 13 s on 4 vCPUs (Intel Xeon).", "r²SCAN+rVV10 single point with band energies, 4 runs (6 atoms, 72 k-points): from 5 s (bands at 320 k-points) to 8 s (bands at 264 k-points) on 16 vCPUs (Intel Xeon), summing to 26 s.", "BoltzTraP2, band interpolation and Boltzmann transport (6 atoms, 2 bands, 671 irreducible k-points): 8 s on 4 vCPUs (AMD EPYC).", "Together these used 8.3 vCPU-minutes."]}}